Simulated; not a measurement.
{"formula": "RbH", "space_group": "Fm-3m", "property": "point defect", "of": {"defect": "H vacancy"}, "method": {"name": "HSE06 supercell at one k-point, with the atoms held where r²SCAN+rVV10 left them after a search in PBEsol, and corrected for its size", "program": "VASP 6.6.1, with our DFT code for the band gap and the permittivities, and pydefect 0.10.1 for the correction", "known_error": "Seven anion vacancies' levels were 0.5 eV from measured ones on average."}, "notes": ["Charges from +1 to −1 were calculated, in a supercell of 54 atoms whose images lie 12.6 Å apart. There, at one mean-value k-point, away from Γ, VASP relaxed five defect structures with PBEsol, and then, with r²SCAN+rVV10, the best at each charge that the defect held. A relaxation stops, often at its first step in the second functional, once it is predicted to gain under 4 meV more in the first or 8 meV in the second, and that gain is counted. One that runs out of steps may have up to 50 meV left. The size correction (after Kumagai and Oba) uses a static permittivity of 7.2.", "The remaining notes are on the crystal's structure and ground state.", "The gap in r²SCAN+rVV10 is typically 20 to 30% too narrow, by our tests."], "caution": "Some of these results are doubtful; see the notes after them.", "structure": {"cell": {"a": 5.948}, "sites": [["Rb", "4a", 0, 0, 0], ["H", "4b", 0.5, 0.5, 0.5]], "relaxed_in": "r²SCAN+rVV10", "starting_structure": "a measured one, of the deuterated compound, from the Crystallography Open Database"}, "values": {"host_band_gap_eV": 3.9, "stable_charges": [1, 0], "transition_levels": [{"charges": "+1/0", "above_valence_band_eV": 2.56, "below_conduction_band_eV": 1.35}]}, "ground_state": {"method": "r²SCAN+rVV10", "program": "our DFT code", "energy_above_hull_meV_per_atom": 0, "magnetic_order": "none"}, "notes_on_the_results": {"notes": ["VASP then ran HSE06 on three of the defect's structures and on the perfect cell, with the atoms held. Those are the states that were stable in r²SCAN or might become so, and the hybrid hasn't tested any other charge. The valence-band top is the perfect cell's highest level, moved by r²SCAN's step from its k-point to the true top, and the gap of 3.9 eV is HSE06's by our DFT code.", "As the Fermi level rises through the gap, the defect's charge goes from +1 to 0. (+1/0) lies 2.56 eV above the valence-band top and 1.35 eV below the conduction-band bottom. No negative state was found to be stable in the gap (though the crossing (0/−1) lies only 0.03 eV inside the conduction band).", "Counting from the valence-band top, the study from r²SCAN+rVV10's energies, in the same gap, has (+1/0) at 2.40 eV.", "At a charge of +1, its 6 nearest Rb (at first 2.97 Å away) move about 0.2 Å outwards. At a charge of 0, with one unpaired electron and 87% of the atoms' spin on six Rb, its 6 nearest Rb (at first 2.97 Å away) move about 0.1 Å outwards.", "HSE06 often makes so wide a gap too narrow, by a few tenths of an eV or, in the widest, by over 2 eV, so levels may lie further from one edge or both than is given, and one just inside the true gap may be missed.", "The remaining notes are on the crystal's structure and ground state.", "Learned potentials relaxed some other structures of this formula and put them higher, and DFT didn't calculate them, so one may still be lower."]}, "run_times": {"this_property": ["Our DFT code, r²SCAN single point, 2 runs (2 atoms): 3 s (6×6×6 k-mesh) and 4 s (9×9×9 k-mesh) on 4 vCPUs (AMD EPYC).", "Our DFT code, r²SCAN single point with band energies, 2 runs (2 atoms, 6×6×6 k-mesh): 4 s (bands at 47 k-points) and 4 s (bands at 3 k-points) on 4 vCPUs.", "Our DFT code, HSE06 single point with band energies (2 atoms, 5×5×5 k-mesh, bands at 1 k-point): 5 s on 16 vCPUs (AMD EPYC).", "Our DFT code, r²SCAN single point with band energies (2 atoms, 7×7×7 k-mesh, bands at 4 k-points): 4 s on 4 vCPUs (AMD EPYC).", "Our DFT code, r²SCAN DFPT Γ-point phonons, permittivity and Born charges with their ground state (2 atoms, 6×6×6 k-mesh, further k-points of its own for the field's response): 8 s on 4 vCPUs (AMD EPYC).", "pydefect, finite-size charge corrections, 7 runs: 2 to 3 s each on 4 vCPUs, summing to 15 s.", "Its runs, timed or not, include those on the perfect crystal, and the semilocal search for the defect's structures."]}}